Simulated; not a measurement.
{"formula": "CoPdAl2", "space_group": "P4/mmm", "property": "electric field gradients and quadrupole couplings", "method": {"name": "r²SCAN", "program": "our DFT code", "known_error": "In our tests on 74 crystals, none a known magnet or with a U, 83 quadrupole couplings lay typically 10% from the measured ones, but small ones can be far off, and in four salts with nearly degenerate d orbitals Fe's Mössbauer splittings were mostly 1.6 to 3 times too large."}, "notes": ["The gradients are for atoms at rest. Vzz is the tensor's principal value of largest size. A coupling is the size of eQVzz/h, for the isotope's tabulated quadrupole moment Q (Stone, IAEA, INDC(NDS)-0833, 2021).", "The gradient at Pd is what is left of large parts that cancel. In our repeats of gradients over 0.3 × 10²¹ V/m² that passed our other checks, our DFT code's and VASP's sizes differed by over a quarter at 3 of 36 sites of Pd and 12 of 55 of Pt.", "The gradients are those of the magnetic state, whose order, uneven filling of the orbitals or slight distortion can give a site a gradient or an asymmetry that the structure's symmetry forbids. Where it makes a site's atoms differ, the largest is given. An NQR line leaves out the hyperfine field of that order, which would split it.", "The remaining notes are on the crystal's structure and ground state.", "r²SCAN puts the magnetic metals Cr, Fe and Co too low in energy beside many of their compounds, so one that has been made can seem unstable, most of all where that element is among its competing phases.", "r²SCAN can give a metal moments that are too large, or that the real one lacks, and can choose the wrong order."], "caution": "Some of these results are doubtful; see the notes after them.", "structure": {"cell": {"a": 2.944, "c": 5.933}, "sites": [["Co", "1a", 0, 0, 0], ["Pd", "1b", 0, 0, 0.5], ["Al", "2h", 0.5, 0.5, 0.227]], "relaxed_in": "r²SCAN", "starting_structure": "a calculated one from the Alexandria database"}, "values": {"sites": {"Co": {"Vzz_1e21_V_per_m2": 0.92, "asymmetry": 0.0, "isotope": "59Co", "quadrupole_coupling_size_MHz": 9.33, "highest_NQR_line_MHz": 2.0}, "Pd": {"Vzz_1e21_V_per_m2": -1.86, "asymmetry": 0.0, "isotope": "105Pd", "quadrupole_coupling_size_MHz": 29.6, "highest_NQR_line_MHz": 8.89}, "Al": {"Vzz_1e21_V_per_m2": 0.18, "asymmetry": 0.0, "Vzz_axis": "along c (towards a neighbouring Al)", "isotope": "27Al", "quadrupole_coupling_size_MHz": 0.647, "highest_NQR_line_MHz": 0.194}}}, "ground_state": {"method": "r²SCAN", "program": "our DFT code", "energy_above_hull_meV_per_atom": 15, "magnetic_order": "ferromagnetic"}, "notes_on_the_results": {"notes": ["By Löwdin's projections, Al's p orbital along the axis of Vzz holds 0.78 electrons, and the two across it 0.79 each on average. These counts move charge from anions to cations, so they compare only between sites with like neighbours, and to about 0.03 electron. In our tests an imbalance of under 0.2 electron followed the gradient poorly.", "At Co and Pd, a coarser mesh of k-points may change the gradient by up to a quarter, or by 0.04 × 10²¹ V/m² where it is small."]}, "run_times": {"this_property": ["Our DFT code, r²SCAN single point with electric field gradients, 2 runs (4 atoms, spin-polarised): 28 s (7,744 k-points) and 58 s (18,772 k-points) on 16 vCPUs (AMD EPYC).", "Our DFT code, r²SCAN single point (4 atoms, 4,096 k-points, spin-polarised): 56 s on 4 vCPUs (AMD EPYC).", "Together these used 27 vCPU-minutes."]}}